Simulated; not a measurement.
{"formula": "SiS2", "space_group": "I-42d", "property": "large polarons", "method": {"name": "r²SCAN, by Fröhlich's model and Feynman's solution of it, from the band masses, the Born charges and the vibrations at Γ", "program": "dft", "known_error": "In our tests on six simple semiconductors and halides, the electrons' coupling lay within 20% of the value that follows from measurements in five (listed by Devreese, arXiv:cond-mat/0004497) and was half of it in CuCl (whose measured phonon we took from memory), and holes, edges of d or f bands and compounds of Pb, Bi or Po weren't tested."}, "notes": ["Masses are in electron masses, at the polar phonons' energy from each band edge, and α is the Fröhlich coupling. The model leaves out short-range forces, which can trap a carrier whatever its α.", "Here k is in the reciprocal vectors of the cell that is given.", "The remaining notes are on the crystal's structure and ground state.", "The measured crystal that matches it was made under high pressure, and may be only metastable at normal pressure.", "A real form can lie above another if it is made at high pressure or temperature. DFT can also misrank two forms, as r²SCAN puts rutile above anatase, and hcp Co above bcc.", "The gap in r²SCAN is typically 20 to 30% too narrow, by our tests."], "caution": "The crystal's structure or ground state is in some doubt; see the notes after the results.", "structure": {"cell": {"a": 5.553, "c": 8.698}, "sites": [["Si", "4a", 0, 0, 0], ["S", "8d", 0.2177, 0.25, 0.125]], "relaxed_in": "r²SCAN", "starting_structure": "a measured one from the Crystallography Open Database"}, "values": {"electron_frohlich_coupling": 0.754, "electron_polaron_binding_meV": 42, "electron_polaron_mass_m_e": 0.59, "hole_frohlich_coupling": 1.16, "hole_polaron_binding_meV": 64, "hole_polaron_mass_m_e": 1.5, "mean_longitudinal_polar_phonon_meV": 55}, "ground_state": {"method": "r²SCAN", "program": "dft", "energy_above_hull_meV_per_atom": 22, "magnetic_order": "none"}, "notes_on_the_results": {"notes": ["ε∞ is 4.85 and ε₀ is 7.07, and 1/ε∞ − 1/ε₀, as a mean over directions, is 0.0646. The longitudinal polar modes that screen most lie between 27 and 72 meV.", "Electrons, at Γ: the conductivity mass is 0.52, and α uses ⟨√m⟩² = 0.53. Summed over the polar modes, α is 0.75, and with a mean phonon of 55 meV the length √(ħ/2mω) is 11.5 Å. The polaron is bound by 41.8 meV, and its mass is 0.59.", "Holes, at a point near k = (0.68, 0, 0): the conductivity mass is 1.2, and α uses ⟨√m⟩² = 1.2. Summed over the polar modes, α is 1.16, and with a mean phonon of 55 meV the length √(ħ/2mω) is 7.5 Å. The polaron is bound by 64.5 meV, and its mass is 1.5.", "The remaining notes are on the crystal's structure and ground state.", "The crystal lies 22 meV per atom above another structure of this formula, one built by analogy with a form of GeS₂, in space group P2_1/c, whose strongest bonds, judged by their lengths, form layers."]}, "run_times": {"this_property": ["r²SCAN DFPT Γ-point phonons, permittivity and Born charges with their ground state (6 atoms, 75 k-points, 144-point k-mesh for the field's response in a reduced basis): 2.2 min on 4 vCPUs (AMD EPYC).", "r²SCAN single point with band energies, 4 runs (6 atoms, 75 k-points): from 2 s (bands at 1 k-point) to 6 s (bands at 99 k-points) on 4 vCPUs (AMD EPYC), summing to 13 s.", "Together these used 9.5 vCPU-minutes."]}}